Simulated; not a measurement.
{"formula": "MnCO3", "space_group": "R-3c", "property": "orbital make-up of the electronic states", "method": {"name": "r²SCAN+U (U = 1.7 eV on Mn), with Löwdin's projections of the states", "program": "our DFT code", "known_error": "In our tests on eleven compounds of Cr to Ni, VASP's U, which acts on other orbitals than our DFT code's, gave the d states 1 to 9 points more of the valence edge, in one made the lowest empty state another band's, and moved the d states' centre up by up to 0.4 eV and the anion's p down by up to 0.6 in the five where those were compared, while another choice of orbitals often changes a share by 10 to 60% of itself."}, "notes": ["Our DFT code projects the states on free atoms' orbitals, made orthogonal by Löwdin's method, and our own script averages over energy, so counts and shares are approximate.", "A shell's centre is the mean energy of the middle 80% of its filled states, over all its element's atoms, and its marks are the means around their 10% and 90% points. Its count includes its share of the bonds, so a formally empty shell has one too.", "What a shell has below the lowest energy that is counted, as in the 2s bands of N, O and F, is left out, so its count can be short.", "Energies are from the valence-band top, and states are counted down to −12 eV. A shell may have gaps between its marks, so its centre is a mean and needn't be a level. Weight in a distant band can pull a mark far out, and the centre too.", "The U lowers the filled states of the shell that it acts on and raises the empty ones, so these figures depend on its size.", "The shares of the highest filled and the lowest empty state are means over any states that are degenerate with them. Those within 0.3 eV can differ, since a flatter band nearby can outweigh that state.", "The rest of the states lies in shells that aren't named, such as most elements' outer s, or in no orbital, as between the atoms. Most metals' empty p shells aren't projected on, so their neighbours' counts and shares take in part of that weight.", "The remaining notes are on the crystal's structure and ground state.", "In our tests on oxides of divalent Mn or Ni, the gap in r²SCAN with a U was mostly too narrow, by up to 1.8 eV.", "r²SCAN+U can choose the wrong magnetic order, or give one to a crystal that really has none."], "structure": {"cell": {"a": 4.784, "c": 15.609}, "sites": [["Mn", "6b", 0, 0, 0], ["C", "6a", 0, 0, 0.25], ["O", "18e", 0.2688, 0, 0.25]], "relaxed_in": "r²SCAN+U (U = 1.7 eV on Mn)", "starting_structure": "a calculated one from the Materials Project"}, "values": {"filled_shells": {"Mn 3d": {"electrons_per_atom": 5.2, "centre_eV": -2.08, "lower_mark_eV": -4.7, "upper_mark_eV": -0.2}, "C 2p": {"electrons_per_atom": 1.4, "centre_eV": -7.19, "lower_mark_eV": -7.8, "upper_mark_eV": -5.2}, "O 2p": {"electrons_per_atom": 4.9, "centre_eV": -4.39, "lower_mark_eV": -8.3, "upper_mark_eV": -1.3}}, "shares_within_0.3_eV_of_the_valence_band_top_percent": {"Mn 3d": 53, "O 2p": 42, "C 2p": 1, "the rest": 4}, "shares_within_0.3_eV_of_the_conduction_band_bottom_percent": {"C 2p": 35, "Mn 3d": 28, "O 2p": 17, "the rest": 20}, "shares_of_the_highest_filled_state_percent": {"O 2p": 56, "Mn 3d": 41, "C 2p": 1, "the rest": 2}, "shares_of_the_lowest_empty_state_percent": {"C 2p": 36, "Mn 3d": 35, "O 2p": 13, "the rest": 16}}, "ground_state": {"method": "r²SCAN+U", "program": "our DFT code", "energy_above_hull_meV_per_atom": 0, "magnetic_order": "antiferromagnetic"}, "notes_on_the_results": {"notes": ["The remaining notes are on the crystal's structure and ground state.", "The crystal's relaxation began in space group Cc with 10 atoms in the primitive cell, and ended within 0.03 Å of the higher symmetry of space group R-3c."]}, "run_times": {"this_property": ["Our DFT code, r²SCAN+U single point with density of states (10 atoms, 180 k-points, 2,156-point k-mesh for the density of states, spin-polarised): 79 s on 16 vCPUs (Intel Xeon)."]}}